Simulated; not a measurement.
{"formula": "Ag3OF2", "space_group": "Pnma", "property": "electric field gradients and quadrupole couplings", "method": {"name": "r²SCAN", "program": "dft", "known_error": "In our tests on 74 crystals, none a known magnet or with a U, 83 quadrupole couplings lay typically 10% from the measured ones, but small ones can be far off, and in four salts with nearly degenerate d orbitals Fe's Mössbauer splittings were mostly 1.6 to 3 times too large."}, "notes": ["The gradients are for atoms at rest. Vzz is the tensor's principal value of largest size. A coupling is the size of eQVzz/h, for the isotope's tabulated quadrupole moment Q (Stone, IAEA, INDC(NDS)-0833, 2021). A site's number counts its element's sites in the structure's order.", "The remaining notes are on the crystal's structure and ground state.", "Without a U, r²SCAN can turn an insulating oxide or halide with moments into a metal.", "r²SCAN can give a metal moments that are too large, or that the real one lacks, and can choose the wrong order."], "caution": "Some of these results are doubtful; see the notes after them.", "structure": {"cell": {"a": 6.591, "b": 4.71, "c": 10.594}, "sites": [["Ag", "4c", 0.1078, 0.25, 0.0901], ["Ag", "4c", 0.136, 0.25, 0.7519], ["Ag", "4c", 0.1822, 0.25, 0.4453], ["O", "4c", 0.3866, 0.25, 0.6144], ["F", "4c", 0.3792, 0.25, 0.9194], ["F", "4c", 0.4325, 0.25, 0.2053]], "relaxed_in": "r²SCAN", "starting_structure": "a calculated one from the Alexandria database"}, "values": {"sites": {"Ag1": {"Vzz_1e21_V_per_m2": 2.84, "asymmetry": 0.4}, "Ag2": {"Vzz_1e21_V_per_m2": 2.46, "asymmetry": 0.17}, "Ag3": {"Vzz_1e21_V_per_m2": 6.64, "asymmetry": 0.16}, "O": {"Vzz_1e21_V_per_m2": 4.14, "asymmetry": 0.78, "Vzz_axis": "towards a neighbouring Ag", "isotope": "17O", "quadrupole_coupling_size_MHz": 2.56, "highest_NQR_line_MHz": 0.702}, "F1": {"Vzz_1e21_V_per_m2": 1.06, "asymmetry": 0.89}, "F2": {"Vzz_1e21_V_per_m2": -0.79, "asymmetry": 0.39}}}, "ground_state": {"method": "r²SCAN", "program": "dft", "energy_above_hull_meV_per_atom": 48, "magnetic_order": "antiferromagnetic"}, "notes_on_the_results": {"notes": ["By Löwdin's projections, O's p orbital along the axis of Vzz holds 1.60 electrons, and the two across it 1.70 each on average. These counts move charge from anions to cations, so they compare only between sites with like neighbours, and to about 0.03 electron. In our tests an imbalance of under 0.2 electron followed the gradient poorly.", "At Ag1, Ag2, Ag3, F1 and F2, a coarser mesh of k-points may change the gradient by up to a quarter, or by 0.04 × 10²¹ V/m² where it is small.", "The gradients are those of the magnetic state, whose order, uneven filling of the orbitals or slight distortion can give a site a gradient or an asymmetry that the structure's symmetry forbids. Where it makes a site's atoms differ, the largest is given. Vzz runs from +4.00 to +4.14 at O and from +2.67 to +2.84 at Ag1. An NQR line leaves out the hyperfine field of that order, which would split it.", "Where the asymmetry is near 1, Vzz's sign and axis say little."]}, "run_times": {"this_property": ["r²SCAN single point with electric field gradients, 2 runs (48 atoms, spin-polarised): 3.3 min (96 k-points) and 6.4 min (144 k-points) on 16 vCPUs (Intel Xeon).", "r²SCAN single point (48 atoms, 144 k-points, spin-polarised): 7.4 min on 16 vCPUs (Intel Xeon).", "Together these used 4.6 vCPU-hours."]}}